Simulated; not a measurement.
{"formula": "Cu2O", "space_group": "Pn-3m", "property": "a dopant's or impurity's charge states, levels and formation energy", "of": {"defect": "interstitial Ni"}, "series": ["Guests between the atoms in Cu2O (Pn-3m)", "Ni between the atoms in different crystals"], "results": {"r²SCAN": {"method": {"name": "r²SCAN supercell at one k-point, searched from several starting structures in PBEsol, corrected for its size, and set against HSE06's band edges, with the energies of the states that are stable or nearly so from a larger supercell of 120 atoms", "program": "VASP 6.6.1 for the supercells and the alignment of the band edges, and our DFT code for the host's permittivities, gap in HSE06 and competing phases, with our own scripts for the search, the relaxations and the size correction", "known_error": "As it's run here, against 10 measured levels of interstitials (all in Si or Ge), this method was 0.08 eV off on average, or 7% of the gap (18% at worst), where guessing mid-gap is 27% off. Any that it didn't find in the gap (2) count as at its edge. That passed our mark. The tests of the method as it's run here weren't blind: the calculation, and our rules for which values count, were refined after results on those cases had been seen, though nothing was fitted to them. Formation energies were checked only for 8 interstitial 3d metals in Si, and were 0.43 eV (16%) from measured ones on average, and mostly too low.", "formation_energies": "They are VASP's, all raised by 0.07 eV, which is our DFT code's difference from it on single points at a charge of 0, each with its own elements. That is because VASP's PAW files here are lighter."}, "values": {"host_band_gap_in_HSE06_eV": 2.03, "stable_charges": [1, 0], "further_charges_may_be_stable": true, "transition_levels": [{"charges": "+1/0", "above_valence_band_eV": 0.91, "below_conduction_band_eV": 1.12}], "formation_energy_with_fermi_level_at_valence_band_top_eV": {"+1": 2.04, "0": 2.96}, "formation_energy_with_fermi_level_in_mid_gap_eV": 2.96, "growth_for_these_energies": {"favours_the_defect": "most", "chemical_potentials_from_elements_at_0_K_eV": {"Ni": -0.84}, "in_equilibrium_with": ["the phases into which the crystal would decompose, in its place", "elemental Cu", "solid CuO from the Materials Project", "solid NiO from the Materials Project"]}, "unpaired_electrons": {"+1": 1, "0": 0}}, "bader_charges": {"method": "Bader's partition of r²SCAN's density in our DFT code, on VASP's structures and spins, in units of e. They are usually much smaller than formal charges.", "by_the_cell's_charge": {"+1": {"guest": 0.34, "nearest_neighbours": [{"element": "O", "count": 2, "mean_charge": -1.13, "in_the_perfect_crystal": -1.15}]}, "0": {"guest": 0.4, "nearest_neighbours": [{"element": "Cu", "count": 1, "mean_charge": 0.18, "in_the_perfect_crystal": 0.57}, {"element": "O", "count": 2, "mean_charge": -1.12, "in_the_perfect_crystal": -1.15}]}}}, "second_code": {"method": "Our DFT code repeated the stable states in r²SCAN as single points on VASP's structures and spins, with its own PAW files and its own energies of the elements. It then searched each for a lower electronic state, with the spin free and the atoms held. The structures, the band edges, any change in a larger supercell and any hydrogen-like estimate are taken from the first calculation, so those aren't checked.", "levels_above_valence_band": {"(+1/0)": {"VASP_eV": 0.91, "dft_eV": 0.98, "difference_as_percent_of_the_gap": 3.4}}, "formation_energy_from_the_elements_in_mid_gap": {"VASP_eV": 2.05, "dft_eV": 2.12, "difference_as_percent": 3.2}, "search_by_charge": {"+1": "It found no state more than 0.05 eV lower.", "0": "It found no state more than 0.05 eV lower."}}, "g0w0": {"method": "Our DFT code ran G₀W₀ from r²SCAN, without spin–orbit coupling, on the host's own cell, with a k-mesh of 4×4×4, and on the defect's closed shells, with the supercell's 54 sites and one k-point. A closed shell's quasiparticle gives the level with the atoms held, and our own code corrects that for the cell's size, taking its charge as a point. VASP's energy of the relaxation that follows is added where an electron leaves, and subtracted where one arrives. A level that takes several electrons at once is the mean of its steps. These levels weren't converged in the cell's size or checked against measurements, and a d or f level can depend strongly on the functional from which G₀W₀ starts.", "host's_gap_eV": 1.7, "levels": {"(+1/0)": {"r²SCAN's_level_as_percent_of_HSE06's_gap": 45, "G₀W₀'s_level_above_its_valence_band_eV": 0.57, "as_percent_of_its_gap": 33, "steps": [{"from_charge": 0, "to_charge": 1, "G₀W₀'s_level_with_the_atoms_held_eV": 0.46, "r²SCAN's_relaxation_energy_eV": 0.08, "change_in_a_larger_supercell_eV": 0.03, "doubt": "The guest has a host atom's site at a charge of 0 but not at +1, so this relaxation energy includes that rearrangement."}]}}}}, "HSE06": {"method": {"name": "HSE06 supercell at one k-point, with the atoms relaxed from where r²SCAN left them after a search in PBEsol, and corrected for its size, with r²SCAN's changes of energy in a larger supercell of 120 atoms", "program": "Our DFT code, after the semilocal runs in VASP 6.6.1, with our own scripts for the search, the relaxations and the size correction", "known_error": "As it's run here, against 9 measured levels of interstitials (all in Si or Ge), this method was 0.13 eV off on average, or 12% of the gap (28% at worst), where guessing mid-gap is 26% off. Any that it didn't find in the gap (2) count as at its edge. That missed our pass mark, since it lacked over a fifth of the levels. It gave no value for 1 more. The tests of the method as it's run here weren't blind: the calculation, and our rules for which values count, were refined after results on those cases had been seen, though nothing was fitted to them."}, "values": {"host_band_gap_eV": 2.03, "stable_charges": [1, 0], "further_charges_may_be_stable": true, "transition_levels": [{"charges": "+1/0", "above_valence_band_eV": 1.07, "below_conduction_band_eV": 0.97}], "capture_of_a_carrier": {"charge_before": 0, "captures": "hole", "zero_phonon_line_eV": 1.07, "relaxation_energy_eV": 0.28, "mean_phonon_energy_meV": null, "huang_rhys_factor": null, "classical_barrier_to_nonradiative_capture_eV": null, "emission_peak_if_radiative_eV": 0.78, "emission_width_at_300_K_eV": 0.3}}}, "DD-RSH-CAM": {"method": {"name": "DD-RSH-CAM supercell at one k-point, with the atoms relaxed from where r²SCAN left them after a search in PBEsol, and corrected for its size, with r²SCAN's changes of energy in a larger supercell of 120 atoms", "program": "Our DFT code, after the semilocal runs in VASP 6.6.1, with our own scripts for the search, the relaxations and the size correction", "known_error": "As it's run here, against 9 measured levels of interstitials (all in Si or Ge), this method was 0.23 eV off on average, or 20% of the gap (54% at worst), and mostly too high, where guessing mid-gap is 26% off. Any that it didn't find in the gap (2) count as at its edge. That missed our pass mark, since it lacked over a fifth of the levels. It gave no value for 1 more. The tests of the method as it's run here weren't blind: the calculation, and our rules for which values count, were refined after results on those cases had been seen, though nothing was fitted to them."}, "values": {"host_band_gap_eV": 2.34, "stable_charges": null, "transition_levels": [{"charges": "+1/0", "above_valence_band_eV": null, "below_conduction_band_eV": null}]}}}, "agreement": "The functionals r²SCAN and HSE06 agree that this defect can turn positive (a donor level), and that it is stable at a charge of +1 and 0. A level counts here however deep it is, and needn't dope the crystal. Further charges may be stable in each. The defect has no settled list of charges in DD-RSH-CAM. The one level that can be compared is (+1/0): r²SCAN and HSE06 put it 45% and 53% of the way up their gaps, and differ by 8% of the gap. Levels that aren't settled in DD-RSH-CAM are left out of this comparison, and may differ more. These results aren't independent: the hybrids start from r²SCAN's structures and spins, or from each other's, and try no other charge, and r²SCAN takes HSE06's band edges.", "formation_energy_from_the_elements_in_mid_gap": {"about": "The guest comes from its element at 0 K, and any atom that it replaces returns to its own, so no compound limits their chemical potentials. The Fermi level is in the middle of HSE06's gap, and each method has its own lowest charge there. The elements have r²SCAN's structures and magnetic orders in each method, but for weak moments and moves worth under 0.05 eV, and any change that r²SCAN found in a larger supercell is added in each. Unless it's noted otherwise, the r²SCAN and rev-vdW-DF2 values are VASP's, shifted by our DFT code's difference from it on single points in r²SCAN. The HSE06 value comes from the same code and supercells as its levels, with no dispersion forces. The rev-vdW-DF2 value comes from single points in VASP on r²SCAN's structures and spins, at each charge within 0.5 eV of the lowest in r²SCAN. HSE06's and rev-vdW-DF2's formation energies haven't been checked against measurements. The charge in mid-gap is 0 in r²SCAN, +1 in HSE06, 0 in rev-vdW-DF2. HSE06's value rests on elemental Ni, and a hybrid is poorly suited to a magnetic metal.", "r²SCAN": {"program": "VASP, shifted towards our DFT code", "charge": 0, "energy_eV": 2.12}, "HSE06": {"program": "our DFT code", "charge": 1, "energy_eV": 2.31, "by_charge_with_fermi_level_at_valence_band_top_eV": {"+1": 1.3, "0": 2.36}}, "rev-vdW-DF2": {"program": "VASP, shifted towards our DFT code", "charge": 0, "energy_eV": 2.12}, "agreement": {"on_the_sign": "they agree", "spread_eV": 0.19, "spread_as_percent_of_the_mean_size": 9}}, "explaining_quantities": {"about": "These are for the first supercell, and the charges that came out stable, except those whose energy is only an estimate. Each functional relaxes from the last one's structure, and stops once it's predicted to gain under 8 meV more (16 in r²SCAN, after its first step), so distances may be a few hundredths of an Å off its own minimum, or still the last one's. One k-point can split bonds that should be equal, by as much as 6% for a soft centre in a narrow gap, and so a splitting of that size doesn't show a real distortion. A guest's move off its site may be false too. Orbitals are Kohn–Sham ones at the supercell's one k-point, which misses the band edges, and count from that functional's own valence-band top with no correction for the cell's charge, so they aren't transition levels. The nearest atoms needn't all be bonded.", "host_band_edges_on_r²SCAN's_structure_with_the_mean_potentials_aligned": {"r²SCAN": {"valence_band_top_eV": 0.0, "conduction_band_bottom_eV": 0.79}, "HSE06": {"valence_band_top_eV": -0.82, "conduction_band_bottom_eV": 1.21}}, "host_static_permittivity_in_r²SCAN_principal_values": [9.2, 9.2, 9.2], "r²SCAN": {"moments_and_shares": "within VASP's atomic spheres", "by_charge": {"+1": {"no_atom_moved_in_this_functional": true, "nearest_atoms_Å": {"O": [1.87, 1.88], "Cu": [2.4, 2.41]}, "largest_move_of_a_host_atom_Å": 0.35, "the_cell's_moment_μB": 1, "moment_on_the_guest_μB": 0.58, "highest_filled_orbital": {"eV": 0.09, "percent_on_the_guest": 40}, "lowest_empty_orbital": {"eV": 0.34, "percent_on_the_guest": 50}}, "0": {"no_atom_moved_in_this_functional": true, "nearest_atoms_Å": {"O": [1.84, 1.84], "Cu": [2.21, 2.63]}, "largest_move_of_a_host_atom_Å": 1.78, "the_cell's_moment_μB": 0, "highest_filled_orbital": {"eV": 0.2, "percent_on_the_guest": 30}, "lowest_empty_orbital": {"eV": 1.06, "percent_on_the_guest": 8}}}}, "HSE06": {"moments_and_shares": "Hirshfeld's and Voronoi's, in our DFT code", "by_charge": {"+1": {"nearest_atoms_Å": {"O": [1.88, 1.88], "Cu": [2.41, 2.42]}, "largest_move_of_a_host_atom_Å": 0.35, "the_cell's_moment_μB": 1, "moment_on_the_guest_μB": 0.88, "highest_filled_orbital": {"eV": -0.09, "percent_on_the_guest": 7}, "lowest_empty_orbital": {"eV": 2.2, "percent_on_the_guest": 4}}, "0": {"nearest_atoms_Å": {"O": [1.83, 1.84], "Cu": [2.19, 2.65]}, "largest_move_of_a_host_atom_Å": 1.8, "the_cell's_moment_μB": 0, "highest_filled_orbital": {"eV": 0.5, "percent_on_the_guest": 27}, "lowest_empty_orbital": {"eV": 2.36, "percent_on_the_guest": 5}}}}, "DD-RSH-CAM": {"moments_and_shares": "Hirshfeld's and Voronoi's, in our DFT code", "by_charge": {"+2": {"is_settled": false, "nearest_atoms_Å": {"O": [1.92, 1.92], "Cu": [2.41, 2.41]}, "largest_move_of_a_host_atom_Å": 0.42, "the_cell's_moment_μB": 2, "moment_on_the_guest_μB": 1.47, "highest_filled_orbital": {"eV": 0.88, "percent_on_the_guest": 0}, "lowest_empty_orbital": {"eV": 2.59, "percent_on_the_guest": 27}}, "+1": {"is_settled": false, "nearest_atoms_Å": {"O": [1.9, 1.9], "Cu": [2.44, 2.44]}, "largest_move_of_a_host_atom_Å": 0.38, "the_cell's_moment_μB": 1, "moment_on_the_guest_μB": 1.43, "highest_filled_orbital": {"eV": 0.82, "percent_on_the_guest": 27}, "lowest_empty_orbital": {"eV": 3.09, "percent_on_the_guest": 6}}}}}, "structure": {"host": {"relaxed_in": "r²SCAN", "relaxed_by": "our DFT code", "origin_choice": 2, "cell": {"a": 4.247}, "sites": [["Cu", "4b", 0, 0, 0], ["O", "2a", 0.25, 0.25, 0.25]], "starting_structure": "a measured one from the Crystallography Open Database"}, "defect_in_r²SCAN": {"supercell_vectors_Å": [[0.0, -4.247, -8.493], [-8.493, 0.0, 4.247], [-4.247, 8.493, 0.0]], "the_16_nearest_atoms_from_the_guest_by_charge_Å": {"+1": [["O", 1.04, -1.11, -1.09], ["O", -1.08, 1.07, 1.1], ["Cu", 2.39, -0.13, -0.13], ["Cu", -2.4, 0.07, 0.13], ["Cu", -0.13, 2.4, 0.12], ["Cu", 0.08, -2.41, -0.1], ["Cu", 0.05, -0.15, -2.41], ["Cu", -0.1, 0.09, 2.42], ["O", 3.16, 1.04, 1.1], ["O", -3.18, -1.1, -1.08], ["O", 1.04, 3.21, -1.07], ["Cu", 2.03, 2.05, -2.09], ["O", -1.1, 1.05, -3.24], ["Cu", 2.02, 2.1, 2.09], ["O", 1.04, -1.11, 3.26], ["O", -1.08, -3.26, 1.07]], "0": [["O", 1.16, -1.2, -0.78], ["O", -1.09, 1.08, 1.03], ["Cu", 0.79, -0.54, 1.99], ["Cu", -1.8, -0.31, -1.89], ["Cu", 0.33, 1.86, -1.83], ["Cu", 2.23, 1.68, 0.36], ["Cu", -1.76, -0.18, 2.24], ["Cu", 0.13, 1.88, 2.19], ["Cu", -1.75, -2.29, 0.4], ["Cu", 2.36, -0.22, -1.77], ["Cu", 0.18, -2.34, -1.84], ["Cu", -2.1, 2.15, 0.0], ["O", -0.61, 0.69, -2.92], ["Cu", 2.21, -2.17, 0.39], ["O", -2.85, -1.35, -0.78], ["O", 1.27, 2.93, -0.65]]}}}, "notes": {"on all the methods": ["Charges from +4 to 0 were calculated, in a supercell of 54 atoms whose images lie 9.5 Å apart. There, at one mean-value k-point, away from Γ, VASP relaxed 55 defect structures with PBEsol, and then, with r²SCAN, the best at each charge that the defect held. A relaxation stops, often at its first step in the second functional, once it is predicted to gain under 4 meV more in the first or 8 meV in the second (16 after its first step), and that gain is counted. One that runs out of steps may have up to 50 meV left. The size correction (after Kumagai and Oba) uses a static permittivity of 9.2. Of the structures in PBEsol, 28 began from random places, at charges of +2, +1 and 0. Where PBEsol left other forms near the best there, the lowest few were relaxed in r²SCAN too. Last, two in PBEsol began from the best structure of a nearby charge. That stage, with its finds carried to nearby charges, lowered the first supercell's own state by 0.15 eV at 0. Since the first supercell's size can decide between close structures, two more of them, at a charge of 0, were relaxed in r²SCAN in a larger one too. No clearly lower state came of that.", "Only its likeliest places and some random ones were calculated, so a lower one may have been missed.", "A guest that takes a host atom's site, and leaves that atom between the others, can count as this defect too, but the search often misses such forms. The values aren't compared with those of the two as separate defects, which may cost less.", "Only the nearest neighbours are listed, so longer bonds may be left out.", "Every value leaves out spin–orbit coupling, which in r²SCAN narrows the host's gap by 0.09 eV (11%).", "The host was relaxed with its symmetry kept. On a coarser k-mesh that both codes took, VASP's gap with the supercell's PAW files differs from our DFT code's in HSE06 by +0.007 eV (+0.4%), and in DD-RSH-CAM by +0.018 eV (+0.8%).", "DD-RSH-CAM's share of exact exchange comes from the electronic permittivity in r²SCAN, and wasn't made self-consistent. Fitted to the screening in the random-phase approximation on r²SCAN's bands, its inverse range is 1.37 Å⁻¹.", "The search can still miss a lower structure. In 91 settled defects of a random sample, twelve further random starting structures at each charge that they held lowered the least energy at some Fermi level by over 0.1 eV in 11, in r²SCAN's first supercell. The median of those falls was 0.4 eV (17% of the gap), and the largest 1.9 eV. Counting unstable charges too, 27 of 424 states fell by over 0.1 eV. This record's values include no such further random structures.", "At a charge of 0, the stage with random starts replaced the search's earlier state, for a gain of under 0.5 eV. That earlier state may not have gone on to any larger supercell or hybrid, where it could be the lower. ", "To scale any error here, 0.1 eV is 4.9% of this crystal's gap in HSE06. The tests and other runs of ours that the methods' notes cite mostly used earlier builds of the programs."], "on r²SCAN": ["Aligned by the mean electrostatic potential, HSE06's valence-band top lies 0.82 eV below r²SCAN's, and its conduction-band bottom 0.42 eV above r²SCAN's, whose gap is 0.79 eV with the supercell's settings. Unless it is said below, a deep level stays put while those edges move, so its depth changes by that edge's shift.", "With r²SCAN, VASP also relaxed the states that are stable or nearly so in a larger supercell, of 120 atoms whose images lie 12.7 Å apart, and corrected them likewise. That changed their energies by −0.03 eV at +1 and −0.01 eV at 0. The results include those changes, while the structures and the relaxation that follows a capture are the first cell's. Any other charge takes the change of the nearest one that was repeated. Counting from the valence-band top, the first cell alone gave (+1/0) at 0.88 eV.", "At a charge of +1, with one unpaired electron and 55% of the atoms' spin on one Ni, it has 2 O at 1.87 Å. At a charge of 0, it has 2 O at 1.84 Å and 1 Cu at 2.21 Å, and one Cu atom has moved 1.8 Å away from it.", "These energies put the crystal 34 meV per atom above its competing phases of other formulas, so it is taken as level with them, which narrows the chemical potentials' range or fixes them. From its element at 0 K, whatever else that would form, it costs 0.84 eV less.", "At a charge of +1 the defect can capture an electron from the conduction-band bottom, which frees 1.12 eV. Its luminescence isn't settled, since too much of its relaxation depends on how the final state lies in the supercell. The atoms then rearrange, by 22.1 amu^½ Å in mass-weighted distance. An atom moves by 1.5 Å or more, even to the nearest copy of the final structure. Any error in HSE06's gap passes into these energies. The two charges' structures weren't found in matching places and orientations, and copies that are alike in the crystal can differ in energy in this supercell at its one k-point. So the final state was relaxed again from its copy nearest the initial structure, and ended 0.08 eV higher. The guest has a host atom's site at a charge of 0 but not at +1, so the zero-phonon line and any relaxation energy include that rearrangement, which a capture may not bring about.", "Where Ni has a partly filled d or f shell, its levels are less sure, since r²SCAN misplaces such a shell. No run was made at a negative charge, since the search stops where PBEsol shows no level of the defect's own for more electrons, so such a state isn't ruled out.", "These numbers aren't settled, and are only for information. With the Fermi level at the valence-band top, the formation energy came out at 2.51 eV at a charge of +2.", "O₂ is taken as no richer than at 1000 K and 1 bar, and all else is at 0 K.", "The chemical potentials rest on energies at 0 K in r²SCAN, by our DFT code, of the elements, the host and any competing phases, each relaxed within its symmetry and searched for lower magnetic states in small cells. Those phases were picked from lists of known and predicted crystals by earlier calculations and learned potentials' estimates, so one may have been missed. Unmeasured cells that seem to be only the host with a little of the guest weren't counted.", "At a charge of 0 it has in effect taken one Cu's site in the first supercell, so the atom without a site is the host's."], "on HSE06": ["Our DFT code then relaxed the perfect cell and four of the defect's structures in HSE06, on the same lattice. The perfect cell's atoms hardly moved. The valence-band top is the perfect cell's highest level, moved by HSE06's step from its k-point to the true top, and the gap of 2.0 eV is HSE06's by our DFT code.", "At each structure's end our DFT code searched for a lower electronic state, with the net spin free. The atoms were held in that search, so it can miss a state that is lower only once they have moved. For the states that count it found none more than 0.03 eV lower.", "With r²SCAN, VASP also relaxed the states that are stable or nearly so in a larger supercell, of 120 atoms whose images lie 12.7 Å apart, and corrected them likewise. That changed their energies by −0.03 eV at +1 and −0.01 eV at 0. HSE06 wasn't run in that cell, and its energies at those charges are given the same changes. Any other charge takes the change of the nearest one that was repeated.", "As the Fermi level rises through the gap, the defect's charge goes from +1 to 0. (+1/0) lies 1.07 eV above the valence-band top and 0.97 eV below the conduction-band bottom. No negative state was found to be stable in the gap.", "Counting from the valence-band top, the study from r²SCAN's energies, in the same gap, has (+1/0) at 0.91 eV.", "At a charge of +1, with one unpaired electron and 79% of the atoms' spin on one Ni, it has 2 O at 1.88 Å. At a charge of 0, it has 2 O at 1.84 Å and 1 Cu at 2.19 Å, and one Cu atom has moved 1.8 Å away from it.", "The defect's own relaxation in HSE06 gained 0.05 eV at +2, 0.03 eV at +1 and 0.08 eV at 0.", "At a charge of 0 the defect can capture a hole from the valence-band top, which frees 1.07 eV. The atoms then rearrange, by 21.7 amu^½ Å in mass-weighted distance, and give 0.28 eV to phonons, so the emission peaks at 0.78 eV. An atom moves by 1.5 Å or more, even to the nearest copy of the final structure. Any error in HSE06's gap passes into these energies. One pair of parabolas doesn't describe so long a move, so the phonons' energy, the Huang–Rhys factor and the barrier can't be trusted. This isn't the light of a transition within Ni's own d or f shells, which wasn't calculated. This hybrid's light, as it's calculated here, wasn't checked against measurement. The guest has a host atom's site at a charge of 0 but not at +1, so the zero-phonon line and any relaxation energy include that rearrangement, which a capture may not bring about.", "Where Ni has a partly filled d or f shell, its levels are less sure, since its starting structures and spins come from semilocal functionals, and a hybrid too can misplace such a shell. No run was made at a negative charge, since the search stops where PBEsol shows no level of the defect's own for more electrons, so such a state isn't ruled out.", "At a charge of 0 it has in effect taken one Cu's site in the first supercell, so the atom without a site is the host's."], "on DD-RSH-CAM": ["Our DFT code then relaxed the perfect cell and four of the defect's structures in DD-RSH-CAM, on the same lattice. The perfect cell's atoms hardly moved. The valence-band top is the perfect cell's highest level, moved by DD-RSH-CAM's step from its k-point to the true top, and the gap of 2.3 eV is DD-RSH-CAM's by our DFT code. DD-RSH-CAM's share of exact exchange falls from 100% at short range to 12% at long range, which is the inverse of the crystal's electronic permittivity, and is half way between at 0.3 Å. In our tests DD-RSH-CAM gives Cu₂O its measured gap, but makes those of CuCl, CuBr and CuI 0.5 to 0.8 eV too wide.", "A charge of +2 isn't counted, since its last carriers may belong to the host, and stay near the defect only in so small a cell. But it may be a real state of the defect.", "At each structure's end our DFT code searched for a lower electronic state, with the net spin held, since that search didn't finish in the perfect cell. The atoms were held in that search, so it can miss a state that is lower only once they have moved. For the states that count it found none more than 0.03 eV lower.", "With r²SCAN, VASP also relaxed the states that are stable or nearly so in a larger supercell, of 120 atoms whose images lie 12.7 Å apart, and corrected them likewise. That changed their energies by −0.03 eV at +1 and −0.01 eV at 0. DD-RSH-CAM wasn't run in that cell, and its energies at those charges are given the same changes. Any other charge takes the change of the nearest one that was repeated.", "As the Fermi level rises through the gap, the defect's charge seems to go from +2 to +1, then 0. (+2/+1) isn't settled, and came out 0.97 eV above the valence-band top and 1.37 eV below the conduction-band bottom. (+1/0) isn't settled: at a charge of 0, a further electron may well be held like the one before it, but this method can't show by how much. It isn't known whether the defect can turn negative.", "Counting from the valence-band top, the study from r²SCAN's energies, in HSE06's gap of 2.0 eV, has (+1/0) at 0.91 eV. That puts (+1/0) 1.12 eV below HSE06's conduction-band bottom.", "At a charge of +2, with two unpaired electrons, it has 2 O at 1.92 Å. At a charge of +1, with one unpaired electron, it has 2 O at 1.90 Å.", "At a charge of 0 it can rearrange, but the best such structure that was found misses being stable by 0.27 eV where it comes nearest: it has 2 O at 1.82 Å and 1 Cu at 2.20 Å, and one Cu atom has moved 1.8 Å away from it.", "The defect's own relaxation in DD-RSH-CAM gained 0.16 eV at +2, 0.10 eV at +1 and 0.17 eV at 0.", "The following capture's numbers are only for information, and aren't settled, since one of its two states isn't counted as stable. At a charge of +2 the defect can capture an electron from the conduction-band bottom, which frees 1.37 eV. The atoms then move, by 1.6 amu^½ Å in mass-weighted distance, and give 0.07 eV to phonons, so the emission peaks at 1.30 eV. They relax too little within the cell for the phonons' energy to be told from noise, but by a classical estimate the band is 0.14 eV wide at half its height at 300 K. As it came, that energy is 41 meV, for a Huang–Rhys factor of 1.7, which is only for information. The two states' parabolas cross 5.9 eV up, which is the classical barrier to capture without light. Any error in DD-RSH-CAM's gap passes into these energies.", "Where Ni has a partly filled d or f shell, its levels are less sure, since its starting structures and spins come from semilocal functionals, and a hybrid too can misplace such a shell. ", "These further numbers aren't settled. By DD-RSH-CAM's own states, at +2, +1 and 0, (+1/0) lies 0.12 eV inside the conduction band."]}, "run_times": ["HSE06 single point, with a search for lower states, in our DFT code, 2 runs (54 to 55 atoms): 450 to 727 s each on 8 vCPUs (AMD EPYC, Intel Xeon).", "HSE06 relaxation, with a search for lower states, in our DFT code, 6 runs (54 to 55 atoms): 210 to 4,853 s each on 8 vCPUs (AMD EPYC, Intel Xeon).", "HSE06 band edges of the host in our DFT code (6 atoms): 7 s on 16 vCPUs (AMD EPYC).", "DD-RSH-CAM single point, with a search for lower states, in our DFT code, 2 runs (54 to 55 atoms): 2,666 to 3,447 s each on 8 vCPUs (AMD EPYC).", "DD-RSH-CAM relaxation, with a search for lower states, in our DFT code, 6 runs (54 to 55 atoms): 488 to 5,550 s each on 8 vCPUs (AMD EPYC, Intel Xeon).", "DD-RSH-CAM band edges of the host in our DFT code (6 atoms): 8 s on 16 vCPUs (AMD EPYC).", "HSE06 single point of a reference in our DFT code (1 atoms): 104 s on 8 vCPUs (AMD EPYC).", "r²SCAN single point, with a search for lower states, in our DFT code, 3 runs (54 to 55 atoms): 72 to 114 s each on 8 vCPUs (AMD EPYC, Intel Xeon).", "r²SCAN single point of a reference in our DFT code (1 atoms): 5 s on 8 vCPUs (AMD EPYC).", "G₀W₀ of the host in our DFT code (6 atoms): 28 s on 16 vCPUs (Intel Xeon).", "G₀W₀ of a doped supercell in our DFT code (55 atoms): 71 s on 16 vCPUs (Intel Xeon)."]}